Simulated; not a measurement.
{"series": "MoH2Cp2* → MoH2(cyclo[CCHCHCHCH])(Cp)* + H* (Cp is cyclopentadienyl, C5H5) on Mo(321)", "what_changes": "the layer that covers the face", "about": "These values are gathered from the members' own records, and the series may have further members that aren't given here. A pair of members is compared in the methods that have both. The methods disagree on it if two put it in opposite orders, each by more than any stated margin, and it's otherwise too close to tell if one is within that margin. Signs are counted likewise. A percentage is null where the mean size is within the margin. Agreement between methods doesn't show that they're right.", "quantities": [{"quantity": "the top above the free molecule, in eV", "methods_and_checks": ["Plane-wave PAW DFT. rev-vdW-DF2 made the structures and vibrations, from starts that learned potentials proposed, and r²SCAN+rVV10, optB88-vdW and RPBE are single points on those structures. optB88-vdW is close kin to rev-vdW-DF2, so their agreement shows little. RPBE has no dispersion, so it binds large fragments too weakly, to the slab and to each other. A star marks what is adsorbed. Energies are electronic, with no zero-point energy unless they say so. PET-MAD ran with D3 dispersion. A covered cell keeps its whole layer, and no barrier to getting through that is counted. Against 15 barriers of small molecules on Ru, Rh, Ir and NiAl, derived from measurements (three are those of functionals that match molecular beams, one of them RPBE), the mean absolute error was 0.41 eV (46% of the mean size) in rev-vdW-DF2, 0.50 (55%) in r²SCAN+rVV10, 0.35 (39%) in optB88-vdW and 0.16 (18%) in RPBE. On average rev-vdW-DF2 put the 7 from the gas 0.56 eV (77%) too low, the 5 splittings on the surface 0.29 eV (31%) too low and the 3 recombinations 0.28 eV (22%) too high. In rev-vdW-DF2, 29 differences between them of over 0.2 eV (0.87 on average) were 58% off, and 86% had the right sign. So rev-vdW-DF2 missed our pass mark (0.2 eV and 25%, with differences under 50% off and 85% right in sign). RPBE met it. Trends between faces are barely tested. No measured case had a halogen, a precursor or a large ligand, or was on Mo or a silicide. That check is of clean faces. Among spectators only two values were checked, water's binding among O on Ru and CO's barrier to burning among O on Rh (with 0.44 of a layer, against the measured 0.5), and the mean absolute error was 0.18 eV (20% of the mean size) in rev-vdW-DF2, 0.33 (37%) in r²SCAN+rVV10, 0.18 (21%) in optB88-vdW and 0.27 (30%) in RPBE. These are too few for a pass."], "members": [{"member": "none", "rev-vdW-DF2": -4.17, "r²SCAN+rVV10": -4.63, "optB88-vdW": -3.74, "RPBE": -1.39}, {"member": "(Cp)*, 3 in the cell, or 1.8 a nm² (Cp is cyclopentadienyl, C5H5)", "note": "Its own record lists doubts.", "rev-vdW-DF2": -2.79, "r²SCAN+rVV10": -3.26, "optB88-vdW": -2.42, "RPBE": 0.52}, {"member": "H*, 18 in the cell, or 10.8 a nm²", "note": "Its own record lists doubts.", "rev-vdW-DF2": -2.77, "r²SCAN+rVV10": -3.13, "optB88-vdW": -2.21, "RPBE": 0.2}, {"member": "NH*, 18 in the cell, or 10.8 a nm²", "note": "Its own record lists doubts.", "rev-vdW-DF2": 0.46, "r²SCAN+rVV10": 0.07, "optB88-vdW": 0.71, "RPBE": 3.19}], "agreement": {"margin": 0.05, "all methods but RPBE": {"on_each_member's_sign": {"agree": 4, "disagree": 0}, "on_each_pair's_order": {"agree": 5, "disagree": 0, "too_close_to_tell": 1}}, "all methods": {"on_each_member's_sign": {"agree": 2, "disagree": 2}, "on_each_pair's_order": {"agree": 5, "disagree": 1}}, "r²SCAN+rVV10 against rev-vdW-DF2": {"on_each_member's_sign": {"agree": 4, "disagree": 0}, "on_each_pair's_order": {"agree": 5, "disagree": 0, "too_close_to_tell": 1}, "mean_difference": -0.42, "mean_absolute_difference_as_percent_of_the_mean_size": 16.5, "mean_absolute_difference_in_changes_between_members_as_percent_of_their_mean_size": 2.9}, "optB88-vdW against rev-vdW-DF2": {"on_each_member's_sign": {"agree": 4, "disagree": 0}, "on_each_pair's_order": {"agree": 5, "disagree": 0, "too_close_to_tell": 1}, "mean_difference": 0.402, "mean_absolute_difference_as_percent_of_the_mean_size": 15.8, "mean_absolute_difference_in_changes_between_members_as_percent_of_their_mean_size": 7.1}, "RPBE against rev-vdW-DF2": {"on_each_member's_sign": {"agree": 2, "disagree": 2}, "on_each_pair's_order": {"agree": 5, "disagree": 0, "too_close_to_tell": 1}, "mean_difference": 2.95, "mean_absolute_difference_as_percent_of_the_mean_size": 115.7, "mean_absolute_difference_in_changes_between_members_as_percent_of_their_mean_size": 13.9}}}]}